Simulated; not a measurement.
{"subject": "A step of wet etching: the Sn–O bond of Sn(OH)F₂–OSn(OH)₃, attacked in water by HF₂⁻, with 3 further water molecules", "context": "The cluster is a free molecule that stands for one site of SnO₂, with no lattice to hold it. A metal starts with at most four neighbours here, fewer than it has in many solids, and so may react far more easily than its film. Its levels include its uptake of water, which is taken to be fast, so they aren't like for like with a nonmetal's. It can take up only the case's own few waters, which it shares with any second metal, so it may still have too few. The etchant is met in buffered and dilute HF. Clusters and etchants are crossed systematically, so this needn't be a workable etch, and one step's rate isn't a film's etch rate.", "cluster_smiles": "[OH][Sn]([OH])([OH])[O:2][Sn:1]([OH])([F])[F]", "etchant_smiles": "[F-:3].F", "numbered_atoms": "1 is the centre, 2 leaves it, and 3 or an atom like it attacks. Protons on N, O, S and halogens are free to move, so the names are of the starting forms.", "total_charge": -1, "method": {"search": "A learned potential (OrbMol-v2), with a correction for the solvent that we fitted to DFT, searched at random for the complexes, intermediates and saddles, with protons passing directly or by way of the other molecules. It kept only paths on which the named etchant breaks the named bond, though a water may bind the centre too, and which leave the cluster's other bonds whole. So an attack by another of the molecules, on another bond or on a capping group may be faster. It also left out structures with a further bridge to a metal, which can be much lower. Most of that search ran on a quicker network that we taught to copy the potential, which then refined the lowest. A second search tried more of the waters on each metal, and other ways of sharing them and their protons, at the minima and saddles of the likelier paths, and a third did so again at those that then seemed to decide the barrier. DFT converged those that seemed clearly lower, and ωB97M-V chose among them. B3LYP-D4 binds each of a metal's ligands about 10 kJ/mol more weakly than ωB97M-V. That, and its liking for H₃O⁺, were then allowed for in choosing those forms, the paths and the side wells. All structures are closed shells, so no path by way of radicals, or of the solid's own electrons and holes, was searched.", "structures_and_vibrations": "B3LYP-D4 in PySCF, in a C-PCM continuum of water with SMD's radii (but at least 2 Å for metals), then converged the lowest candidates, followed each saddle downhill to both its ends by relaxations in short steps, and gave the vibrations, by differences of its forces. Its basis is def2-SVP on H to F, and def2-TZVP on heavier atoms without the main groups' f functions, with diffuse functions on N, chalcogens and halogens. Every structure, vibration and energy here is from DFT or beyond. ", "energies": "Final energies are single points by PySCF, in the def2-TZVPD basis with density fitting, in SMD's continuum of water at 25 °C, with SMD18's radii for Br and I and at least 2 Å for each metal. Elements past Kr have def2's scalar-relativistic core potentials, and there is no other relativity, no spin–orbit coupling and no counterpoise correction. The second continuum is C-PCM, with 1.2 times the van der Waals radii (1.32 Å for H, and at least 2.4 Å for metals) and no surface tensions. The values in a vacuum are on the same structures. There most ions with two or more negative charges don't bind their last electrons, which only the basis holds in. CCSD(T) is a composite estimate of its basis limit in a vacuum, with ωB97M-V's solvation energy added: Hartree–Fock in quadruple zeta, MP2's correlation extrapolated from triple and quadruple zeta (both by PySCF), and Psi4's DLPNO-CCSD(T) less its local MP2 in triple zeta, with its normal cut-offs, but for a tight one on pairs and looser ones on triples. The bases are jun-cc-pV(n+d)Z for H, B to F and Al to Cl, cc-pwCVnZ for the d block, and aug-cc-pwCVnZ less its highest diffuse shell for the heavier p block, with core potentials from Cu on. The d block's outer cores and the heavier p block's d shells are correlated, and other cores are frozen. On 14 small reactions of ours, the local approximation was 0.014 eV (0.6% of their mean size) from canonical CCSD(T) on average, and at most 0.04 eV (3%), and bound every complex a little too weakly.", "charges_and_bond_orders": "Charges, Wiberg's bond orders (both in intrinsic atomic orbitals) and frontier levels are ωB97M-V's in SMD. Atoms are numbered by their lines in that point's own structure, and angles are in degrees.", "free_energies": "A free energy adds to each method's energy the zero-point and thermal terms of a rigid rotor and harmonic oscillator, with Grimme's free-rotor entropy for soft modes, at 1 mol/L. Each state is the lowest arrangement that was found for it, with no symmetry number or entropy of conformers, so values are for one bond. Changes of conformer and of hydrogen bonds, the moves of protons away from an intermediate's centre or within the reactants' and products' complexes, and a metal's uptake of water are all taken to be fast.", "barriers_and_rates": "The barrier is the largest rise in free energy along the path, from the separate reactants, their complex, or any intermediate that is reached before that rise's top. B3LYP-D4, with estimated thermal terms, judges which minima off the path are so reached. But where such a minimum seemed deep enough to raise the barrier, and its way in lay within about 30 kJ/mol of that top, ωB97M-V at 25 °C settles it for all methods. Every method's barrier is along the path that is lowest by ωB97M-V, which needn't be its own lowest. Rates are Eyring's, with no tunnelling or recrossing. The continuum is that of pure water at 25 °C at every temperature, which is a rough stand-in for a hot or concentrated bath, and its own entropy is counted in the energy. Bringing molecules together costs a gas's entropy here, so a barrier from the separate reactants probably grows too fast with temperature, by roughly 15 kJ/mol in 100 K, and these rates give no reliable activation energy."}, "known_errors": "These calculations missed their check against measurements, in every method. On 31 measured rates of molecules in water, ωB97M-V's barriers are 13 kJ/mol (17%) off on average, which is over a hundredfold in rate. It orders 49 of 53 clearly different pairs of molecules' rates rightly, but its differences are about as far off as the measured ones are large. Against 19 etch rates of Si, Ge and their compounds, each taken as one site's barrier, it's 27 kJ/mol (30%) off, and orders only 16 of 21 clear pairs rightly, so it doesn't predict selectivities. Its 22 activation energies are 30 kJ/mol (51%) too low on average. No molecule tested an oxidation, fluoride's attack on Si, or any bond of Si or Ge but Si–O, and nothing tested HfO₂, ZrO₂, a low-k film or any III–V compound but AlN. For metals, ωB97M-V's barriers are 15 kJ/mol (29%) too low on average for eight exchanges on dissolved Al and Ga. Against nine etch rates of metals' oxides they are 44 (54%) too low, and order only 8 of 14 clear pairs rightly. In our own tests, three new searches in place of the one, with an earlier and less thorough way of following them up, moved 102 barriers by 4 kJ/mol (6%) on average, 13 of them by over 10, and by at most 26. Converging and vibrating the structures again in a triple-zeta basis on every atom moved 21 smaller cases' barriers by 1.2 kJ/mol (1.4%) on average, and by at most 4. The forces leave out the grid's response. Adding it, on a finer grid, moved 34 structures' free energies by 0.3 kJ/mol on average (0.4% of a typical barrier), and by at most 3.", "separate_reactants": {"about": "The zero of every level is the cluster alone at 1 mol/L, and the etchant together with its waters at 1 mol/L, each in the continuum. Its metal has taken up no more water there, so the other levels include any that it then binds. The etchant's waters are arranged as in a further search, for forms with fewer hydrogen bonds, whose softer vibrations lower the free energy. ", "cluster": {"centre": "Sn6", "centre's_charge": 2.15, "centre's_neighbours": [{"atoms": "Sn6–O5", "group": "O(Sn), which leaves", "length_ang": 1.95, "bond_order": 0.75, "charge": -1.01, "hydrogen_bonds_accepted": 0}, {"atoms": "Sn6–O7", "group": "OH", "length_ang": 1.96, "bond_order": 0.76, "charge": -0.9, "hydrogen_bonds_accepted": 0, "angle_from_the_leaving_atom": 114}, {"atoms": "Sn6–F8", "group": "F", "length_ang": 1.946, "bond_order": 0.57, "charge": -0.62, "hydrogen_bonds_accepted": 0, "angle_from_the_leaving_atom": 110}, {"atoms": "Sn6–F9", "group": "F", "length_ang": 1.945, "bond_order": 0.58, "charge": -0.62, "hydrogen_bonds_accepted": 0, "angle_from_the_leaving_atom": 110}], "highest_filled_eV": -11.677, "lowest_empty_eV": -0.953}, "etchant_with_its_waters": {"molecules": "HF₂⁻ + 3 H₂O", "highest_filled_eV": -11.33, "imaginary_modes_counted_as_real_per_cm": ["52i"]}}, "mechanism": "binding first: the metal takes a new group, beside its waters or in place of one, and the bond breaks afterwards", "lowest_path_found": [{"point": "the reactants' complex", "molecules": "Sn₂H₁₀O₈F₂ + HF₂⁻", "free_energy_at_25_C_kJ_per_mol": {"ωB97M-V": -129.8, "PBE0-D3(BJ)": -118.1, "r²SCAN-D4": -144.8, "LC-ωPBE-D3(BJ)": -125.9, "ωB97M-V in C-PCM": -155.3}, "energy_without_thermal_terms_by_ωB97M-V_kJ_per_mol": -216.7, "centre": "Sn6", "centre's_charge": 2.05, "centre's_neighbours": [{"atoms": "Sn6–O5", "group": "OH(Sn), which leaves", "length_ang": 2.093, "bond_order": 0.45, "charge": -0.85, "hydrogen_bonds_accepted": 0}, {"atoms": "Sn6–O1", "group": "OH", "length_ang": 2.004, "bond_order": 0.64, "charge": -0.95, "hydrogen_bonds_accepted": 0, "angle_from_the_leaving_atom": 172}, {"atoms": "Sn6–O7", "group": "OH₂", "length_ang": 2.151, "bond_order": 0.38, "charge": -0.74, "hydrogen_bonds_accepted": 0, "angle_from_the_leaving_atom": 84}, {"atoms": "Sn6–F8", "group": "F", "length_ang": 2.001, "bond_order": 0.48, "charge": -0.67, "hydrogen_bonds_accepted": 0, "angle_from_the_leaving_atom": 90}, {"atoms": "Sn6–F9", "group": "F", "length_ang": 2.001, "bond_order": 0.48, "charge": -0.68, "hydrogen_bonds_accepted": 0, "angle_from_the_leaving_atom": 88}, {"atoms": "Sn6–O13", "group": "OH₂", "length_ang": 2.142, "bond_order": 0.39, "charge": -0.74, "hydrogen_bonds_accepted": 0, "angle_from_the_leaving_atom": 86}]}, {"point": "saddle 1", "what": "Between the two ends of its descents, Sn6–F10 forms and H19 moves from F10 to O14.", "unstable_mode_per_cm": "67i", "that_mode_mostly_changes": ["Sn6–F10"], "free_energy_at_25_C_kJ_per_mol": {"ωB97M-V": -97.2, "PBE0-D3(BJ)": -82.5, "r²SCAN-D4": -112.4, "LC-ωPBE-D3(BJ)": -92.0, "ωB97M-V in C-PCM": -124.2}, "energy_without_thermal_terms_by_ωB97M-V_kJ_per_mol": -177.4, "centre": "Sn6", "centre's_charge": 2.07, "centre's_neighbours": [{"atoms": "Sn6–O5", "group": "OH(Sn), which leaves", "length_ang": 2.116, "bond_order": 0.42, "charge": -0.86, "hydrogen_bonds_accepted": 0}, {"atoms": "Sn6–O7", "group": "OH", "length_ang": 1.98, "bond_order": 0.69, "charge": -0.92, "hydrogen_bonds_accepted": 0, "angle_from_the_leaving_atom": 92}, {"atoms": "Sn6–F8", "group": "F", "length_ang": 2.002, "bond_order": 0.49, "charge": -0.67, "hydrogen_bonds_accepted": 0, "angle_from_the_leaving_atom": 179}, {"atoms": "Sn6–F9", "group": "F", "length_ang": 1.975, "bond_order": 0.52, "charge": -0.65, "hydrogen_bonds_accepted": 0, "angle_from_the_leaving_atom": 88}, {"atoms": "Sn6–F10", "group": "FH", "length_ang": 3.245, "bond_order": 0.04, "charge": -0.6, "hydrogen_bonds_accepted": 0, "angle_from_the_leaving_atom": 89}, {"atoms": "Sn6–O13", "group": "OH", "length_ang": 1.999, "bond_order": 0.63, "charge": -0.87, "hydrogen_bonds_accepted": 1, "angle_from_the_leaving_atom": 87}], "other_changing_bonds": [{"atoms": "F10–H19", "length_ang": 1.027, "bond_order": 0.53}, {"atoms": "O14–H19", "length_ang": 1.374, "bond_order": 0.28}]}, {"point": "intermediate 1", "what": "an intermediate with the bond whole, and a new group other than water on the metal", "molecules": "Sn₂H₁₀O₈F₃⁻ + HF", "free_energy_at_25_C_kJ_per_mol": {"ωB97M-V": -167.3, "PBE0-D3(BJ)": -148.9, "r²SCAN-D4": -185.6, "LC-ωPBE-D3(BJ)": -162.4, "ωB97M-V in C-PCM": -193.6}, "energy_without_thermal_terms_by_ωB97M-V_kJ_per_mol": -255.6, "centre": "Sn6", "centre's_charge": 2.06, "centre's_neighbours": [{"atoms": "Sn6–O5", "group": "OH(Sn), which leaves", "length_ang": 2.131, "bond_order": 0.4, "charge": -0.86, "hydrogen_bonds_accepted": 0}, {"atoms": "Sn6–O7", "group": "OH", "length_ang": 2.06, "bond_order": 0.51, "charge": -0.88, "hydrogen_bonds_accepted": 1, "angle_from_the_leaving_atom": 88}, {"atoms": "Sn6–F8", "group": "F", "length_ang": 2.01, "bond_order": 0.47, "charge": -0.68, "hydrogen_bonds_accepted": 0, "angle_from_the_leaving_atom": 177}, {"atoms": "Sn6–F9", "group": "F", "length_ang": 2.011, "bond_order": 0.47, "charge": -0.68, "hydrogen_bonds_accepted": 0, "angle_from_the_leaving_atom": 89}, {"atoms": "Sn6–F11", "group": "F", "length_ang": 2.008, "bond_order": 0.47, "charge": -0.68, "hydrogen_bonds_accepted": 0, "angle_from_the_leaving_atom": 86}, {"atoms": "Sn6–O13", "group": "OH", "length_ang": 2.06, "bond_order": 0.51, "charge": -0.89, "hydrogen_bonds_accepted": 1, "angle_from_the_leaving_atom": 89}], "imaginary_modes_counted_as_real_per_cm": ["8i"]}, {"point": "saddle 2", "what": "Between the two ends of its descents, Sn6–F11 forms, Sn6–O7 breaks and H22 moves from F11 to O13.", "unstable_mode_per_cm": "174i", "that_mode_mostly_changes": ["F11–H22", "Sn6–F11", "O13–H22"], "free_energy_at_25_C_kJ_per_mol": {"ωB97M-V": -104.7, "PBE0-D3(BJ)": -75.4, "r²SCAN-D4": -120.8, "LC-ωPBE-D3(BJ)": -90.2, "ωB97M-V in C-PCM": -130.5}, "energy_without_thermal_terms_by_ωB97M-V_kJ_per_mol": -202.6, "centre": "Sn6", "centre's_charge": 2.06, "centre's_neighbours": [{"atoms": "Sn6–O5", "group": "OH(Sn), which leaves", "length_ang": 2.107, "bond_order": 0.43, "charge": -0.85, "hydrogen_bonds_accepted": 0}, {"atoms": "Sn6–O4", "group": "OH", "length_ang": 2.033, "bond_order": 0.56, "charge": -0.87, "hydrogen_bonds_accepted": 1, "angle_from_the_leaving_atom": 98}, {"atoms": "Sn6–O7", "group": "OH₂", "length_ang": 2.354, "bond_order": 0.25, "charge": -0.74, "hydrogen_bonds_accepted": 0, "angle_from_the_leaving_atom": 73}, {"atoms": "Sn6–F8", "group": "F", "length_ang": 1.998, "bond_order": 0.49, "charge": -0.67, "hydrogen_bonds_accepted": 0, "angle_from_the_leaving_atom": 125}, {"atoms": "Sn6–F9", "group": "F", "length_ang": 2.027, "bond_order": 0.44, "charge": -0.69, "hydrogen_bonds_accepted": 0, "angle_from_the_leaving_atom": 147}, {"atoms": "Sn6–F10", "group": "F", "length_ang": 2.01, "bond_order": 0.47, "charge": -0.67, "hydrogen_bonds_accepted": 0, "angle_from_the_leaving_atom": 80}, {"atoms": "Sn6–F11", "group": "F", "length_ang": 2.514, "bond_order": 0.16, "charge": -0.64, "hydrogen_bonds_accepted": 1, "angle_from_the_leaving_atom": 67}], "other_changing_bonds": [{"atoms": "F11–H22", "length_ang": 1.227, "bond_order": 0.33}, {"atoms": "O13–H22", "length_ang": 1.138, "bond_order": 0.5}]}, {"point": "intermediate 2", "what": "an intermediate with the bond whole, and a new group other than water on the metal", "molecules": "Sn₂H₉O₇F₄⁻ + H₂O", "free_energy_at_25_C_kJ_per_mol": {"ωB97M-V": -189.8, "PBE0-D3(BJ)": -165.1, "r²SCAN-D4": -201.8, "LC-ωPBE-D3(BJ)": -179.8, "ωB97M-V in C-PCM": -213.5}, "energy_without_thermal_terms_by_ωB97M-V_kJ_per_mol": -287.7, "centre": "Sn6", "centre's_charge": 2.1, "centre's_neighbours": [{"atoms": "Sn6–O5", "group": "OH(Sn), which leaves", "length_ang": 2.12, "bond_order": 0.41, "charge": -0.86, "hydrogen_bonds_accepted": 0}, {"atoms": "Sn6–O7", "group": "OH", "length_ang": 2.041, "bond_order": 0.53, "charge": -0.88, "hydrogen_bonds_accepted": 1, "angle_from_the_leaving_atom": 89}, {"atoms": "Sn6–F8", "group": "F", "length_ang": 2.037, "bond_order": 0.41, "charge": -0.64, "hydrogen_bonds_accepted": 1, "angle_from_the_leaving_atom": 88}, {"atoms": "Sn6–F9", "group": "F", "length_ang": 2.001, "bond_order": 0.48, "charge": -0.68, "hydrogen_bonds_accepted": 0, "angle_from_the_leaving_atom": 176}, {"atoms": "Sn6–F10", "group": "F", "length_ang": 1.999, "bond_order": 0.48, "charge": -0.67, "hydrogen_bonds_accepted": 0, "angle_from_the_leaving_atom": 87}, {"atoms": "Sn6–F11", "group": "F", "length_ang": 2.004, "bond_order": 0.47, "charge": -0.68, "hydrogen_bonds_accepted": 0, "angle_from_the_leaving_atom": 90}]}, {"point": "saddle 3", "what": "Between the two ends of its descents, Sn6–O13 forms and Sn6–O5 breaks.", "unstable_mode_per_cm": "76i", "that_mode_mostly_changes": ["O5–Sn6"], "free_energy_at_25_C_kJ_per_mol": {"ωB97M-V": -111.6, "PBE0-D3(BJ)": -79.3, "r²SCAN-D4": -123.2, "LC-ωPBE-D3(BJ)": -94.5, "ωB97M-V in C-PCM": -135.4}, "energy_without_thermal_terms_by_ωB97M-V_kJ_per_mol": -210.3, "centre": "Sn6", "centre's_charge": 2.07, "centre's_neighbours": [{"atoms": "Sn6–O5", "group": "OH(Sn), which leaves", "length_ang": 2.559, "bond_order": 0.18, "charge": -0.87, "hydrogen_bonds_accepted": 0}, {"atoms": "Sn6–O7", "group": "OH", "length_ang": 2.02, "bond_order": 0.57, "charge": -0.87, "hydrogen_bonds_accepted": 1, "angle_from_the_leaving_atom": 86}, {"atoms": "Sn6–F8", "group": "F", "length_ang": 2.068, "bond_order": 0.39, "charge": -0.63, "hydrogen_bonds_accepted": 1, "angle_from_the_leaving_atom": 70}, {"atoms": "Sn6–F9", "group": "F", "length_ang": 2.024, "bond_order": 0.46, "charge": -0.69, "hydrogen_bonds_accepted": 0, "angle_from_the_leaving_atom": 147}, {"atoms": "Sn6–F10", "group": "F", "length_ang": 1.98, "bond_order": 0.51, "charge": -0.65, "hydrogen_bonds_accepted": 0, "angle_from_the_leaving_atom": 78}, {"atoms": "Sn6–F11", "group": "F", "length_ang": 2.031, "bond_order": 0.45, "charge": -0.69, "hydrogen_bonds_accepted": 0, "angle_from_the_leaving_atom": 132}, {"atoms": "Sn6–O13", "group": "OH₂", "length_ang": 2.359, "bond_order": 0.25, "charge": -0.73, "hydrogen_bonds_accepted": 0, "angle_from_the_leaving_atom": 61}]}, {"point": "the products' complex", "molecules": "SnH₉O₆⁺ + SnH₂O₂F₄²⁻", "free_energy_at_25_C_kJ_per_mol": {"ωB97M-V": -173.7, "PBE0-D3(BJ)": -150.9, "r²SCAN-D4": -188.4, "LC-ωPBE-D3(BJ)": -166.9, "ωB97M-V in C-PCM": -194.8}, "energy_without_thermal_terms_by_ωB97M-V_kJ_per_mol": -264.7, "centre": "Sn6", "centre's_charge": 2.08, "centre's_neighbours": [{"atoms": "Sn6–O5", "group": "OH₂(Sn), which leaves", "length_ang": 3.916, "bond_order": 0, "charge": -0.74, "hydrogen_bonds_accepted": 0}, {"atoms": "Sn6–O7", "group": "OH", "length_ang": 2.051, "bond_order": 0.51, "charge": -0.88, "hydrogen_bonds_accepted": 1}, {"atoms": "Sn6–F8", "group": "F", "length_ang": 2.061, "bond_order": 0.38, "charge": -0.64, "hydrogen_bonds_accepted": 1}, {"atoms": "Sn6–F9", "group": "F", "length_ang": 2.009, "bond_order": 0.47, "charge": -0.68, "hydrogen_bonds_accepted": 0}, {"atoms": "Sn6–F10", "group": "F", "length_ang": 2.009, "bond_order": 0.47, "charge": -0.68, "hydrogen_bonds_accepted": 0}, {"atoms": "Sn6–F11", "group": "F", "length_ang": 2.013, "bond_order": 0.46, "charge": -0.69, "hydrogen_bonds_accepted": 0}, {"atoms": "Sn6–O13", "group": "OH", "length_ang": 2.053, "bond_order": 0.51, "charge": -0.88, "hydrogen_bonds_accepted": 1}]}], "barrier": {"at_25_C_kJ_per_mol": {"ωB97M-V": 78.2, "PBE0-D3(BJ)": 85.8, "r²SCAN-D4": 78.6, "LC-ωPBE-D3(BJ)": 85.3, "ωB97M-V in C-PCM": 78.1}, "range_over_the_methods_kJ_per_mol": 7.7, "that_range_as_percent_of_ωB97M-V's_barrier": 10, "by_ωB97M-V_it_runs": "from intermediate 2 to saddle 3", "its_parts_by_ωB97M-V_kJ_per_mol": {"energy_in_a_vacuum": 90.4, "the_continuum": -12.9, "zero_point_energy": -1.2, "thermal_enthalpy": -1.5, "minus_T_times_entropy": 3.5}, "the_same_rise_by_the_structures'_B3LYP-D4_kJ_per_mol": 84.7}, "rates": [{"celsius": 25, "barrier_by_ωB97M-V_kJ_per_mol": 78.2, "log10_of_the_rate_per_second_with_1_mol_per_L_of_etchant": {"ωB97M-V": -0.9, "PBE0-D3(BJ)": -2.2, "r²SCAN-D4": -1.0, "LC-ωPBE-D3(BJ)": -2.2, "ωB97M-V in C-PCM": -0.9}}, {"celsius": 80, "barrier_by_ωB97M-V_kJ_per_mol": 78.7, "log10_of_the_rate_per_second_with_1_mol_per_L_of_etchant": {"ωB97M-V": 1.2, "PBE0-D3(BJ)": 0.1, "r²SCAN-D4": 1.2, "LC-ωPBE-D3(BJ)": 0.2, "ωB97M-V in C-PCM": 1.2}}], "other_minima": [{"point": "intermediate 3", "what": "an intermediate with the bond whole, and a new group other than water on the metal", "molecules": "Sn₂H₉O₇F₄⁻ + H₂O", "free_energy_at_25_C_kJ_per_mol": {"ωB97M-V": -166.7, "PBE0-D3(BJ)": -142.4, "r²SCAN-D4": -181.4, "LC-ωPBE-D3(BJ)": -156.5, "ωB97M-V in C-PCM": -194.5}, "energy_without_thermal_terms_by_ωB97M-V_kJ_per_mol": -264.6, "centre": "Sn6", "centre's_charge": 2.08, "centre's_neighbours": [{"atoms": "Sn6–O5", "group": "O(Sn), which leaves", "length_ang": 1.994, "bond_order": 0.62, "charge": -1.03, "hydrogen_bonds_accepted": 1}, {"atoms": "Sn6–O7", "group": "OH₂", "length_ang": 2.173, "bond_order": 0.36, "charge": -0.74, "hydrogen_bonds_accepted": 0, "angle_from_the_leaving_atom": 91}, {"atoms": "Sn6–F8", "group": "F", "length_ang": 2.002, "bond_order": 0.47, "charge": -0.68, "hydrogen_bonds_accepted": 0, "angle_from_the_leaving_atom": 95}, {"atoms": "Sn6–F9", "group": "F", "length_ang": 2.0, "bond_order": 0.48, "charge": -0.68, "hydrogen_bonds_accepted": 0, "angle_from_the_leaving_atom": 175}, {"atoms": "Sn6–F10", "group": "F", "length_ang": 2.053, "bond_order": 0.4, "charge": -0.64, "hydrogen_bonds_accepted": 1, "angle_from_the_leaving_atom": 92}, {"atoms": "Sn6–F11", "group": "F", "length_ang": 2.005, "bond_order": 0.47, "charge": -0.68, "hydrogen_bonds_accepted": 0, "angle_from_the_leaving_atom": 92}]}], "net_reaction": {"about": "That bond's reaction with the neutral reagent, between separate molecules in the continuum with no explicit water, each at 1 mol/L but for water, which is pure. Against eight measured equilibria, ωB97M-V's net reactions are 28 kJ/mol (109%) too favourable for the four in which HF replaces a borate's OH, and 6 (47%) off on average for the rest. Against the NBS tables (Wagman et al., J. Phys. Chem. Ref. Data 11, Suppl. 2, 1982), ωB97M-V in SMD hydrates a lone HF 14 kJ/mol (43%) too weakly, and a water 4 kJ/mol (16%) too strongly, which by itself makes the side with HF too high.", "smiles": "F + [OH][Sn]([OH])([OH])[O][Sn]([OH])([F])[F] >> [OH][Sn]([F])([F])[F] + [OH][Sn]([OH])([OH])[OH]", "free_energy_at_25_C_kJ_per_mol": {"ωB97M-V": -24.2, "PBE0-D3(BJ)": -22.0, "r²SCAN-D4": -25.1, "LC-ωPBE-D3(BJ)": -25.0, "CCSD(T)": -17.5, "ωB97M-V in C-PCM": -16.4}, "energy_without_thermal_terms_by_ωB97M-V_kJ_per_mol": 0.2}, "other_saddles_or_held_points": {"about": "These are the structures' own B3LYP-D4 energies, with no thermal terms, above the reactants' complex. None is on the paths above.", "list": [{"between": ["intermediate 3", "intermediate 2"], "is_a_saddle": true, "energy_kJ_per_mol": -17.3, "changing_bonds_ang": ["O–H 1.39", "O–H 1.31", "O–H 1.09", "O–H 1.13"]}, {"between": ["intermediate 2", "a side reaction's product"], "is_a_saddle": true, "energy_kJ_per_mol": 1.2, "changing_bonds_ang": ["Sn–O 2.55", "O–H 1.56", "O–H 1.20", "O–H 1.03", "O–H 1.23"]}, {"between": ["intermediate 2", "an intermediate with the bond whole, and a new group other than water on the metal"], "is_a_saddle": true, "energy_kJ_per_mol": 3.2, "changing_bonds_ang": ["Sn–O 2.53", "O–H 1.19", "O–H 1.57", "O–H 1.02", "O–H 1.23"]}, {"between": ["intermediate 3", "an intermediate with the bond whole, and a new group other than water on the metal"], "is_a_saddle": true, "energy_kJ_per_mol": 18.0, "changing_bonds_ang": ["Sn–F 3.00"]}, {"between": ["the products' complex", "intermediate 1"], "is_a_saddle": true, "energy_kJ_per_mol": 29.5, "changing_bonds_ang": ["O–Sn 3.33"]}, {"between": ["intermediate 1", "an intermediate with the bond whole, and a new group other than water on the metal"], "is_a_saddle": true, "energy_kJ_per_mol": 34.2, "changing_bonds_ang": ["O–H 1.18", "F–H 1.23", "O–H 1.23", "O–H 1.13"]}, {"between": ["the products' complex", "an intermediate with the bond whole, and a new group other than water on the metal"], "is_a_saddle": false, "energy_kJ_per_mol": 35.4, "changing_bonds_ang": ["O–Sn 3.65"]}, {"between": ["the reactants' complex", "an intermediate with the bond whole, and a new group other than water on the metal"], "is_a_saddle": true, "energy_kJ_per_mol": 68.0, "changing_bonds_ang": ["Sn–F 2.97", "F–H 1.01", "F–H 1.34"]}]}, "starts_in_the_search": 9835, "series": ["M(OH)F₂–OM(OH)₃, in which what changes is the element M", "Sn(OH)F₂–OSn(OH)₃ with each etchant"], "structures_ang": {"the separate cluster": ["O -2.413 0.898 -1.633", "Sn -1.031 -0.276 -0.866", "O -1.092 -1.823 -2.082", "O -1.227 -0.654 1.080", "O 0.736 0.644 -0.894", "Sn 1.937 0.837 0.630", "O 1.206 0.173 2.323", "F 3.650 0.002 0.233", "F 2.520 2.685 0.798", "H -2.528 1.710 -1.109", "H -0.416 -2.485 -1.855", "H -1.660 -1.507 1.259", "H 0.316 -0.203 2.116"], "the reactants' complex": ["O 0.859 -1.673 3.025", "Sn -1.167 0.880 -1.685", "O -0.220 -0.862 -2.067", "O -0.644 1.862 -3.381", "O -1.617 -0.042 0.213", "Sn -0.460 -0.890 1.737", "O 0.696 0.915 1.567", "F -1.605 0.029 3.097", "F -1.683 -2.473 1.695", "F 3.222 -1.475 0.374", "F 3.238 0.543 1.440", "O -0.164 2.186 -0.523", "O 0.686 -1.804 0.176", "O -3.154 0.928 -1.872", "H 0.359 -0.794 -2.844", "H 0.410 -1.499 -0.750", "H -1.042 1.449 -4.164", "H 1.692 0.789 1.542", "H 3.267 -0.465 0.909", "H 0.442 1.485 0.768", "H 0.428 2.756 -1.041", "H 0.738 -1.302 3.913", "H 1.683 -1.699 0.246", "H -3.400 1.385 -2.693", "H -2.565 -0.230 0.317"], "saddle 1": ["O -0.384 1.610 -0.406", "Sn 0.455 0.408 1.265", "O -0.845 1.355 2.491", "O 1.930 1.921 1.279", "O -1.054 -1.003 0.684", "Sn -1.634 -1.863 -1.160", "O -0.210 -3.234 -1.041", "F -2.227 -2.655 -2.902", "F -3.314 -2.427 -0.288", "F 1.111 -0.727 -2.464", "F 1.894 3.006 -0.810", "O 1.218 -0.726 2.754", "O -1.848 0.002 -1.848", "O 1.622 -0.570 -0.123", "H -0.904 1.071 -1.077", "H -1.372 2.002 1.997", "H 1.799 2.559 1.999", "H -1.790 -0.994 1.319", "H 1.336 -0.633 -1.466", "H 0.399 -3.013 -0.316", "H 0.862 -0.448 3.612", "H -1.882 0.039 -2.818", "H 0.312 2.133 -0.864", "H 2.561 -0.355 -0.009", "H 1.964 2.541 0.192"], "intermediate 1": ["O 2.399 -0.344 -1.429", "Sn 0.451 -1.015 -1.095", "O -0.346 0.892 -1.776", "O -1.625 -1.381 -0.566", "O 0.565 -0.107 0.824", "Sn -0.724 1.166 1.945", "O -1.048 2.245 0.220", "F -1.866 2.401 3.046", "F -0.313 0.074 3.583", "F 3.329 0.350 0.639", "F 0.907 2.272 2.330", "O 1.033 -2.798 -0.358", "O -2.298 -0.077 1.476", "O 0.085 -1.641 -2.974", "H 2.455 0.353 -2.103", "H 0.266 1.407 -2.329", "H -1.971 -0.872 0.280", "H -1.967 2.548 0.145", "H -2.247 -1.198 -1.290", "H 1.174 -2.744 0.600", "H -2.525 -0.666 2.214", "H 2.977 0.067 -0.321", "H 1.503 0.097 1.026", "H 0.435 -2.536 -3.103", "H -0.648 1.508 -0.984"], "saddle 2": ["O -0.277 -2.265 0.039", "Sn 0.182 -0.876 -1.398", "O 1.637 -1.842 -2.422", "O 1.118 1.380 1.649", "O -1.140 0.385 -0.272", "Sn -0.904 1.522 1.486", "O -0.951 -0.737 2.149", "F -1.163 3.499 1.600", "F -1.016 1.568 3.509", "F -2.908 1.380 1.425", "F 0.093 2.636 -0.535", "O -1.359 -1.173 -2.679", "O 0.578 1.049 -2.217", "O 1.894 -0.283 -0.113", "H 0.430 -2.921 0.144", "H 1.257 -2.287 -3.196", "H 1.335 1.048 2.536", "H -0.645 -1.372 1.436", "H -0.429 -0.926 2.945", "H -2.028 -0.008 -0.248", "H -1.489 -2.121 -2.837", "H 0.368 1.845 -1.431", "H 1.490 1.157 -2.532", "H 2.285 -1.047 0.342", "H 1.643 0.390 0.623"], "intermediate 2": ["O -0.737 -2.792 -0.484", "Sn 0.025 -1.260 0.624", "O 1.788 -2.071 1.195", "O 0.986 -0.531 -1.231", "O 0.597 0.657 1.378", "Sn 0.462 2.676 0.746", "O -1.434 2.312 0.085", "F 1.113 2.075 -1.089", "F 0.463 4.575 0.115", "F 2.366 2.859 1.328", "F -0.154 3.223 2.572", "O -0.973 -1.711 2.317", "O -0.584 -1.778 -2.994", "O -1.728 -0.194 -0.135", "H -0.210 -3.596 -0.354", "H 2.465 -1.939 0.513", "H 0.495 -0.860 -2.036", "H -2.100 2.702 0.673", "H 1.048 0.461 -1.283", "H -0.750 -1.085 3.024", "H 1.346 0.538 1.986", "H -0.735 -2.337 -2.188", "H -0.146 -2.357 -3.636", "H -1.932 -0.403 -1.062", "H -1.673 0.836 -0.063"], "saddle 3": ["O -1.177 -3.117 -1.051", "Sn 0.051 -1.809 -0.100", "O 1.833 -2.745 -0.390", "O 0.331 -0.825 -2.104", "O 0.893 -0.049 0.582", "Sn 0.465 2.439 0.165", "O -1.398 1.895 -0.397", "F 1.127 1.525 -1.568", "F 0.770 4.025 -1.054", "F 2.312 2.446 0.881", "F -0.127 3.948 1.389", "O -0.220 -2.455 1.803", "O -0.149 1.503 2.242", "O -1.799 -0.611 -0.002", "H -0.679 -3.913 -1.297", "H 2.173 -2.569 -1.281", "H -0.465 -0.796 -2.660", "H -2.060 2.381 0.122", "H 0.628 0.125 -1.961", "H -0.763 -3.259 1.810", "H 1.860 -0.130 0.565", "H 0.257 0.618 2.091", "H 0.306 1.910 2.998", "H -2.490 -0.928 -0.607", "H -1.679 0.390 -0.178"], "the products' complex": ["O -1.239 -3.132 -1.208", "Sn -0.133 -2.108 0.133", "O 1.520 -3.257 -0.005", "O 0.611 -0.898 -1.563", "O 1.029 -0.710 1.324", "Sn 0.263 2.816 -0.196", "O -1.375 1.708 -0.744", "F 1.493 1.451 -1.129", "F 0.206 3.824 -1.933", "F 1.921 3.826 0.322", "F -0.867 4.238 0.672", "O -0.898 -2.927 1.809", "O 0.324 1.693 1.521", "O -1.675 -0.583 0.225", "H -2.137 -2.769 -1.264", "H 1.986 -3.097 -0.840", "H -0.023 -0.827 -2.297", "H -1.528 1.718 -1.701", "H 0.949 0.032 -1.378", "H -0.424 -2.614 2.595", "H 1.977 -0.725 1.112", "H 0.739 0.294 1.393", "H 0.829 2.125 2.227", "H -1.519 0.366 -0.196", "H -2.028 -0.446 1.120"], "intermediate 3": ["O -1.318 2.079 1.500", "Sn 0.295 1.048 0.828", "O 0.589 2.117 -0.924", "O 2.126 -0.198 0.408", "O -0.730 -0.420 -0.090", "Sn -0.593 -1.282 -1.883", "O -0.151 0.637 -2.802", "F -0.937 -3.132 -1.200", "F -0.381 -2.000 -3.738", "F 1.429 -1.569 -1.672", "F -2.538 -0.983 -2.269", "O 0.192 -0.343 2.614", "O -1.937 -1.737 1.864", "O 1.638 2.080 1.932", "H -2.134 1.704 1.135", "H 0.214 1.315 -2.090", "H 1.992 -0.761 -0.405", "H 0.486 0.599 -3.535", "H 2.936 0.320 0.267", "H 0.117 0.129 3.460", "H -1.606 -1.339 1.009", "H -1.797 -2.692 1.774", "H -0.608 -0.943 2.541", "H 1.229 2.894 2.265", "H 1.487 2.477 -0.992"]}, "run_times": ["search by a learned potential (OrbMol-v2) plus a model of solvation (25 atoms): 814 s on 32 vCPUs (AMD EPYC).", "convergence of saddles, with the descents to their ends, by B3LYP-D4 in C-PCM water, in PySCF, 14 runs (25 atoms): 498 to 1,393 s each on 16 vCPUs (AMD EPYC, Intel Xeon).", "relaxation of the lowest candidates by B3LYP-D4 in C-PCM water, in PySCF, 9 runs (25 atoms): 78 to 830 s each on 16 vCPUs (AMD EPYC, Intel Xeon).", "search by a learned potential (OrbMol-v2) plus a model of solvation, 6 runs (12 to 25 atoms): 67 to 2,862 s each on 16 vCPUs (AMD EPYC, Intel Xeon).", "vibrations by B3LYP-D4 in C-PCM water, in PySCF, 10 runs (25 atoms): 592 to 1,107 s each on 32 vCPUs (AMD EPYC, Intel Xeon).", "def2-TZVPD single points in PySCF, in four functionals in SMD water, and in ωB97M-V also in C-PCM and a vacuum, 14 runs (25 atoms): 612 to 1,077 s each on 8 vCPUs (AMD EPYC, Intel Xeon).", "relaxation of the lowest candidates by B3LYP-D4 in C-PCM water, in PySCF (13 atoms): 306 s on 8 vCPUs (AMD EPYC).", "vibrations by B3LYP-D4 in C-PCM water, in PySCF (13 atoms): 202 s on 16 vCPUs (AMD EPYC).", "relaxation of the lowest candidates by B3LYP-D4 in C-PCM water, in PySCF, 7 runs (2 to 12 atoms): 12 to 130 s each on 4 vCPUs (AMD EPYC, Intel Xeon).", "vibrations by B3LYP-D4 in C-PCM water, in PySCF, 6 runs (2 to 12 atoms): 7 to 189 s each on 4 vCPUs (AMD EPYC, Intel Xeon).", "def2-TZVPD single points in PySCF, in four functionals in SMD water, and in ωB97M-V also in C-PCM and a vacuum, 6 runs (2 to 13 atoms): 11 to 385 s each on 4 vCPUs (AMD EPYC, Intel Xeon).", "search by a learned potential (OrbMol-v2) plus a model of solvation, 3 runs (2 to 9 atoms): 11 to 143 s each on 4 vCPUs (AMD EPYC)."]}